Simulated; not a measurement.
{"formula": "KCa12Si4O18(SO4)2F", "space_group": "R-3m", "property": "band gap", "method": {"name": "HSE06, without phonons or spin–orbit coupling, but for the values that name the coupling", "program": "dft"}, "notes": ["Coordinates of k are in the reciprocal axes of the conventional cell."], "structure": {"cell": {"a": 7.178, "c": 40.998}, "sites": [["K", "3a", 0, 0, 0], ["Ca", "18h", 0.1544, 0.8456, 0.5337], ["Ca", "18h", 0.1575, 0.8425, 0.3982], ["Si", "6c", 0, 0, 0.0828], ["Si", "6c", 0, 0, 0.2041], ["S", "6c", 0, 0, 0.3233], ["O", "6c", 0, 0, 0.1232], ["O", "6c", 0, 0, 0.2446], ["O", "6c", 0, 0, 0.3597], ["O", "6c", 0, 0, 0.4318], ["O", "18h", 0.1119, 0.8881, 0.6891], ["O", "18h", 0.1256, 0.8744, 0.1921], ["O", "18h", 0.1263, 0.8737, 0.0727], ["F", "3b", 0, 0, 0.5]], "relaxed_in": "r²SCAN", "starting_structure": "a measured one from the Crystallography Open Database"}, "values": {"band_gap_eV": 6.01, "gap_type": "indirect, but nearly direct", "valence_top_at": "zone-boundary point k = (0.5, 0, 0.5)", "conduction_bottom_at": "Γ", "least_direct_gap_eV": 6.03, "least_direct_gap_at": "Γ", "band_gap_with_spin_orbit_eV": 6.01}, "ground_state": {"method": "r²SCAN", "program": "dft", "energy_above_hull_meV_per_atom": 0, "band_gap_eV": 4.97, "magnetic_order": "none"}, "notes_on_the_results": {"notes": ["Spin–orbit coupling doesn't change the gap in r²SCAN on this structure, and so is taken not to change HSE06's."], "on_the_method": {"known_error": "In our tests on 19 crystals other than halides to which it gave over 6 eV, HSE06 missed the measured gap, mostly an edge of absorption, by 0.65 eV on average, and was usually too narrow."}}, "run_times": {"this_property": ["HSE06 single point with band energies (46 atoms, 16 k-points, bands at 2 k-points): 62 s on 16 vCPUs (AMD EPYC).", "r²SCAN+SOC single point with band energies (46 atoms, 25 k-points, with a search for the band edges over many further k-points): 51 s on 16 vCPUs (AMD EPYC).", "Together these used 30 vCPU-minutes.", "Of these, the runs added for a study of the band edges with spin–orbit coupling (methods run: r²SCAN+SOC) used 14 vCPU-minutes.", "A calculation may also rest on runs that weren't added for it."]}}